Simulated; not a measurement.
{"formula": "NaRaSc(BO3)2", "space_group": "R-3", "property": "relaxed structure and formation energy", "method": {"name": "r²SCAN", "program": "dft", "known_error": "On oxides and halides in our tests, it missed measured formation enthalpies by 0.07 eV per atom and volumes by 1% on average."}, "notes": ["A learned potential took the relaxation's first steps, and DFT finished it. No distortion of lower symmetry was looked for, except any that an order of spins or orbitals brings, so the crystal may be unstable against one.", "The values with spin–orbit coupling rest on a further run, with no atom moved. All the others leave it out.", "The hull is built from a list of measured and predicted phases of these elements, in the same method. Most of those were relaxed by a learned potential and then loosely by DFT, which in a few left the potential's cell as it was.", "In our tests the cohesive energies of 22 transition metals missed by 0.4 eV per atom on average, and a compound carries its elements' errors in proportion.", "A label such as Sc1 counts that element's sites, in the structure's order.", "Our list of phases has no other structure of this formula, so none was compared.", "Nearly all the compounds of Ra from which the hull is built are copies of like elements' compounds, so a missing competing phase is likelier than usual.", "Radium has no stable isotope, so this crystal is radioactive.", "The gap in r²SCAN is typically 20 to 30% too narrow, by our tests."], "structure": {"cell": {"a": 5.265, "c": 36.039}, "sites": [["Na", "6c", 0, 0, 0.1282], ["Ra", "6c", 0, 0, 0.3976], ["Sc", "3a", 0, 0, 0], ["Sc", "3b", 0, 0, 0.5], ["B", "6c", 0, 0, 0.2024], ["B", "6c", 0, 0, 0.2991], ["O", "18f", 0.0322, 0.5164, 0.3684], ["O", "18f", 0.0353, 0.4692, 0.8684]], "relaxed_in": "r²SCAN", "before_relaxation": {"source": "a guess, made by putting other elements into another crystal's structure, with its cell estimated from like compounds, by learned potentials and a fit to DFT's volumes", "space_group": "R-3", "cell": {"a": 5.304, "c": 35.701}, "sites": [["Na", "6c", 0, 0, 0.1271], ["Ra", "6c", 0, 0, 0.3968], ["Sc", "3a", 0, 0, 0], ["Sc", "3b", 0, 0, 0.5], ["B", "6c", 0, 0, 0.2027], ["B", "6c", 0, 0, 0.2988], ["O", "18f", 0.0336, 0.5164, 0.3681], ["O", "18f", 0.0357, 0.4709, 0.8688]]}}, "values": {"formation_energy_eV_per_atom": -2.98, "energy_above_hull_meV_per_atom": 0, "cohesive_energy_eV_per_atom": 6.25, "band_gap_eV": 4.22, "gap_is_direct": true, "least_direct_gap_eV": 4.22, "density_g_per_cm3": 4.74, "volume_Å3_per_atom": 13.11, "magnetic_order": "none", "formation_energy_with_spin_orbit_eV_per_atom": -2.979, "band_gap_with_spin_orbit_eV": 4.23, "least_direct_gap_with_spin_orbit_eV": 4.23, "dimensions_of_bonding": 3, "is_polar": false, "nearest_neighbours_Å": {"B–O": 1.37, "Sc–O": 2.09, "Na–O": 2.39, "Ra–O": 2.84}, "neighbours": {"Na": "9 O (3 at 2.39, 3 at 2.89 and 3 at 2.99 Å)", "Ra": "9 O (6 at 2.84 and 3 at 2.96 Å)", "Sc1": "6 O at 2.09 Å [ScO₆ octahedron]", "Sc2": "6 O at 2.12 Å [ScO₆ octahedron]", "B1 and B2": "3 O at 1.37 to 1.38 Å", "O1": "1 B at 1.37 Å, 1 Sc at 2.09 Å (B–O–Sc 142°) and 2 Ra at 2.84 Å", "O2": "1 B at 1.38 Å, 1 Sc at 2.12 Å (B–O–Sc 140°), 3 Na (1 at 2.39, 1 at 2.89 and 1 at 2.99 Å) and 1 Ra at 2.96 Å"}, "shortest_distances_of_other_pairs_Å": {"Na–B": 2.67, "Ra–B": 3.23, "Na–Sc": 3.34, "Ra–Sc": 3.69, "Na–Ra": 3.82}, "lowest_mixture_of_other_formulas": [{"formula": "Na3Sc(BO3)2", "space_group": "P2_1/c", "share_of_atoms": 0.364, "formation_energy_eV_per_atom": -2.675, "structure_is_from": "the Materials Project"}, {"formula": "Ra3Sc(BO3)3", "space_group": "P6_3cm", "share_of_atoms": 0.323, "formation_energy_eV_per_atom": -3.075, "structure_is_by_analogy": true}, {"formula": "Ra2Sc2(B2O5)(BO3)2", "space_group": "C2/c", "share_of_atoms": 0.288, "formation_energy_eV_per_atom": -3.129, "structure_is_by_analogy": true}, {"formula": "Sc2O3", "space_group": "Ia-3", "share_of_atoms": 0.025, "formation_energy_eV_per_atom": -3.857, "structure_is_from": "the Materials Project"}], "energy_above_that_mixture_meV_per_atom": -15}, "notes_on_the_results": {"notes": ["Through its 9 O, Na shares faces with 3 Na, 3 Sc and 1 B, edges with 3 Ra and 3 B, and corners with 6 Na and 3 Ra. Through its 9 O, Ra shares a face with 1 Sc, edges with 3 Na, 3 Sc and 3 B, and corners with 3 Na, 6 Ra and 3 B. Through its 6 O, Sc1 shares edges with 6 Ra, and corners with 6 B. Through its 6 O, Sc2 shares faces with 6 Na and 2 Ra, and corners with 6 B. Through its 3 O, B1 shares a face with 1 Na, edges with 3 Na, and corners with 3 Ra and 3 Sc. Through its 3 O, B2 shares edges with 3 Ra, and corners with 3 Sc.", "The formation energy is relative to bcc Na, bcc Ra, hcp Sc (ferromagnetic in r²SCAN, unlike the real metal; the moments lower that metal by about 40 meV per Sc atom), α-rhombohedral B and O₂ molecules.", "The relaxed crystal is itself among the listed phases, one built by analogy with a form of NaBaScB₂O₆.", "No moments survive from a start with parallel spins.", "The band gap is direct, at Γ."]}, "run_times": {"relaxation_and_ground_state": ["The learned potential PET-MAD, first guess at the structure, which DFT may not use (22 atoms): 11 s on 4 vCPUs (AMD EPYC).", "r²SCAN single point, 2 runs (22 atoms): 17 s (25 k-points) and 52 s (49 k-points, spin-polarised) on 4 vCPUs (Intel Xeon).", "r²SCAN single point (22 atoms, 144 k-points): 4 s on 16 vCPUs (AMD EPYC).", "r²SCAN relaxation (22 atoms, 49 k-points, 6 steps): 26 s on 16 vCPUs (Intel Xeon).", "r²SCAN single point with band energies (22 atoms, 49 k-points, bands at 50 k-points): 14 s on 16 vCPUs (Intel Xeon).", "r²SCAN single point with band energies (22 atoms, 49 k-points, bands at 3 k-points): 19 s on 4 vCPUs (Intel Xeon).", "r²SCAN+SOC single point with band energies (22 atoms, 25 k-points, bands at 6 k-points): 35 s on 16 vCPUs (Intel Xeon).", "Together these used 28 vCPU-minutes."]}}